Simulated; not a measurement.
{"formula": "C13H15BrNO5Re", "space_group": "P-1", "property": "spin–orbit splittings at the band edges", "method": {"name": "r²SCAN with spin–orbit coupling", "program": "dft", "known_error": "In our tests on 11 semiconductors with no atom heavier than tellurium, r²SCAN's split-off energies were typically 5% under the measured ones (in Carrier and Wei, arXiv:cond-mat/0403409), while its gaps are usually too narrow, and its spin splittings have had only one test against measurement (Sakano et al., arXiv:1205.3005)."}, "notes": ["The bands, and so the gap, were made self-consistent with spin–orbit coupling, with no atom moved.", "The crystal has an inversion, which with time reversal keeps every level twofold, so no band's spins are split.", "Coordinates of k are in the reciprocal axes of the conventional cell.", "The remaining notes are on the crystal's structure and ground state.", "In a crystal of molecules, the gap in r²SCAN+rVV10 was typically 35 to 45% narrower than by G₀W₀ in our tests.", "With spin–orbit coupling a gap in r²SCAN+rVV10 is usually too narrow, so it needn't be nearer the real one than the gap without."], "values": {"r²SCAN_gap_without_the_coupling_eV": 3.07, "r²SCAN_gap_with_the_coupling_eV": 2.95, "valence_top_at": "zone-boundary point k = (0, 0, 0.5)", "conduction_bottom_at": "zone-boundary point k = (0.5, 0.5, 0.5)", "valence_spin_splitting_meV": 0, "valence_spin_splitting_coefficient_α_eV_Å": 0, "conduction_spin_splitting_meV": 0, "conduction_spin_splitting_coefficient_α_eV_Å": 0}, "structure": {"cell": {"a": 8.89, "b": 9.009, "c": 10.685, "alpha": 75.86, "beta": 67.23, "gamma": 75.43}, "sites": [["N", "2i", 0.1438, 0.0069, 0.1765], ["H", "2i", 0.0497, 0.8604, 0.8856], ["H", "2i", 0.0775, 0.3748, 0.0183], ["H", "2i", 0.2361, 0.7473, 0.717], ["H", "2i", 0.3382, 0.4884, 0.7802], ["H", "2i", 0.2691, 0.3483, 0.3677], ["H", "2i", 0.3047, 0.731, 0.5425], ["H", "2i", 0.3109, 0.6463, 0.3384], ["H", "2i", 0.3614, 0.3639, 0.0222], ["H", "2i", 0.3845, 0.4587, 0.6087], ["H", "2i", 0.4475, 0.357, 0.2147], ["H", "2i", 0.4277, 0.8763, 0.3121], ["H", "2i", 0.459, 0.8846, 0.65], ["H", "2i", 0.5019, 0.1145, 0.1228], ["H", "2i", 0.4709, 0.7894, 0.167], ["H", "2i", 0.4377, 0.1945, 0.5037], ["Re", "2i", 0.0292, 0.801, 0.2719], ["C", "2i", 0.0374, 0.3976, 0.6505], ["C", "2i", 0.1, 0.1161, 0.5647], ["C", "2i", 0.0701, 0.14, 0.1182], ["C", "2i", 0.1579, 0.1329, 0.7826], ["C", "2i", 0.1431, 0.2706, 0.0631], ["C", "2i", 0.3006, 0.2632, 0.0642], ["C", "2i", 0.2957, -0.0001, 0.1786], ["C", "2i", 0.3425, 0.705, 0.6322], ["C", "2i", 0.4, 0.5296, 0.6706], ["C", "2i", 0.3784, 0.1253, 0.1214], ["C", "2i", 0.3726, 0.8515, 0.2458], ["C", "2i", 0.4014, 0.3509, 0.3265], ["C", "2i", 0.4935, 0.7783, 0.6064], ["O", "2i", 0.0736, 0.5195, 0.6069], ["O", "2i", 0.1799, 0.0631, 0.4657], ["O", "2i", 0.2762, 0.087, 0.8124], ["O", "2i", 0.2504, 0.7566, 0.3264], ["O", "2i", 0.4246, 0.4888, 0.3568], ["Br", "2i", 0.2391, 0.6873, 0.0478]], "relaxed_in": "r²SCAN+rVV10", "starting_structure": "a measured one from the Crystallography Open Database"}, "ground_state": {"method": "r²SCAN+rVV10", "program": "dft", "energy_above_hull_meV_per_atom": 204, "magnetic_order": "none"}, "notes_on_the_results": {"notes": ["Without the coupling, the valence edge at the zone-boundary point k = (0, 0, 0.5) has three levels within 81 meV. With it, the second pair of levels there lies 60 meV lower than the first, and the third 264 meV lower. The closest fit to one threefold level has a split-off energy of 226 meV. That doesn't count as a value, since without the coupling another level lies only 32 meV beyond them, and may be among those pairs.", "Without the coupling, the conduction edge isn't a threefold level that lies clear of the other bands, so it gets no split-off energy.", "The remaining notes are on the crystal's structure and ground state.", "Its volume ends 7% smaller than in the measured structure from which it began. The calculation leaves out thermal and zero-point expansion."]}, "run_times": {"this_property": ["r²SCAN single point, 2 runs (72 atoms): 7 s (18 k-points) and 16 s (60 k-points) on 16 vCPUs (AMD EPYC).", "r²SCAN single point with band energies, 3 runs (72 atoms, 18 k-points): from 21 s (bands at 53 k-points) to 43 s (bands at 69 k-points) on 16 vCPUs, summing to 86 s.", "r²SCAN+SOC single point with band energies (72 atoms, 18 k-points, with a search for the band edges over many further k-points): 23 s on 16 vCPUs (AMD EPYC).", "Together these used 35 vCPU-minutes."]}}